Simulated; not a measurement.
{"formula": "Hg3SeS2", "space_group": "Cc", "property": "Seebeck coefficient against doping and temperature", "of": {"carriers": "electrons"}, "method": {"name": "Boltzmann equation at a constant relaxation time, on HSE06's bands with spin–orbit coupling, as our own script fitted them to its levels and r²SCAN's", "program": "The DFT code and BoltzTraP2 26.3.1", "known_error": "In our tests on five undoped semimetals at 300 K, it had the wrong sign in two, and missed the measured coefficients by 8 to 79 μV/K, while it gave another, Fe₂VAl, a false gap of about 1 eV. In later tests with the DFT code on ScAs and WSi₂, whose bands overlap by over 1 eV, it had the right signs, and missed their small coefficients by up to 7 μV/K. In our tests on 16 doped crystals with gaps under 1 eV in r²SCAN, it missed 66 measured coefficients by 20 μV/K in the median, and nine in ten by under 70."}, "notes": ["BoltzTraP2 interpolated the bands from 373 k-points that symmetry leaves distinct, and misses further points near the edges by about 4 meV.", "The undoped values hang on the gap, and the coefficient above all on the assumption that electrons and holes have the same relaxation time. At 300 K they hold only for a perfect crystal, since a real one's defects can outnumber so few carriers.", "Each mass is that of one parabolic band with as many electrons and the same conductivity or Seebeck coefficient. Those are of the electrons alone, and count the undoped crystal's own among them.", "The values without an axis are for grains of all orientations side by side. In so low a symmetry the axes are the conductivity's principal ones, which are found anew at each doping and temperature.", "While one sign of carrier conducts, the coefficient depends on how the relaxation time changes with energy, and not on its length. The second set of values has scattering in proportion to the density of states, which in doped crystals missed measurements by more, nearly always falling short, and sometimes had the wrong sign.", "Doping only moves the Fermi level in the static crystal's bands, which is crude at 10²¹ per cm³. Phonon drag and polarons are left out, and whether the crystal can be so doped or so heated isn't calculated."], "caution": "Some of these results are doubtful; see the notes after them.", "structure": {"cell": {"a": 7.319, "b": 12.686, "c": 7.314, "beta": 109.46}, "sites": [["Hg", "4a", 0, 0.0821, 0], ["Hg", "4a", 0.0131, 0.2441, 0.5035], ["Hg", "4a", 0.0138, 0.4093, 0.0145], ["Se", "4a", 0.3844, 0.0843, 0.1299], ["S", "4a", 0.3835, 0.2535, 0.632], ["S", "4a", 0.3836, 0.4171, 0.1302]], "relaxed_in": "r²SCAN+rVV10", "starting_structure": "a calculated one from the Alexandria database"}, "values": {"seebeck_coefficient_microvolt_per_K": null}, "ground_state": {"method": "r²SCAN+rVV10", "program": "dft", "energy_above_hull_meV_per_atom": 38, "magnetic_order": "none"}, "notes_on_the_results": {"notes": ["The fit to HSE06's levels misses by more than our check allows. So the figures are only a guide, and aren't counted as this crystal's values.", "The bands are r²SCAN's, corrected by a fit to HSE06's own levels at 62 k-points. Near the edges the fit misses a point that is left out of it by about 46 meV, on average.", "The bands have a gap of 0.15 eV, against next to no gap or overlap in r²SCAN with spin–orbit coupling. HSE06 was made self-consistent on a thin k-mesh, which can widen a narrow gap by about 0.05 eV.", "Within 0.3 eV of their bottom, the conduction bands have minima at Γ (one valley). Near the valence band's top the fit misses one of HSE06's own levels by 25 meV.", "If the real crystal has a gap, even HSE06 may leave it too narrow or closed, since the structure was relaxed without one, which can move the bonds that set it.", "The undoped crystal's own electrons and holes change the coefficient by 10 μV/K or more up to 10¹⁸ per cm³ at 600 K and up to 10¹⁸ at 900 K, and the second set's often at heavier doping and lower temperature too. Those values hang on the gap, and on giving electrons and holes the same relaxation time.", "A null Seebeck coefficient at one doping is where the Fermi level would lie over 0.5 eV beyond the gap, which wasn't calculated.", "The highest power factor is sought among the dopings of 10¹⁷ to 10²¹ per cm³ that give the coefficient the carriers' own sign, and leave the Fermi level within 0.5 eV of the gap. At 600 and 900 K it is still rising at one of those limits. At 600 and 900 K its coefficient is under 100 μV/K in size, so the carriers' own conduction of heat would leave a poor thermoelectric.", "The remaining notes are on the crystal's structure and ground state.", "The ground state's bands, in r²SCAN+rVV10, touch or overlap only slightly, and that functional can close a real gap."]}, "run_times": {"this_property": ["r²SCAN single point, 2 runs (12 atoms): 14 s (36 k-points) and 5.3 min (288 k-points) on 4 vCPUs.", "r²SCAN single point with band energies (12 atoms, 135 k-points, bands at 241 k-points): 4 s on one H100 GPU.", "r²SCAN single point with band energies, 2 runs (12 atoms, 135 k-points): 28 s (bands at 10 k-points) and 63 s (bands at 5 k-points) on 4 vCPUs.", "r²SCAN+SOC single point with band energies, 8 runs (12 atoms, 192 k-points): from 80 s (bands at 8 k-points) to 2.5 min (bands at 84 k-points) on 16 vCPUs (AMD EPYC), summing to 16 min.", "Gaussian-process model of a hybrid's correction to the bands, 5 runs: 2 to 3 s each on 4 vCPUs (AMD EPYC), summing to 13 s.", "HSE06+SOC single point with band energies, 8 runs (12 atoms, 18 k-points, light settings): from 2.0 min to 3.5 min (both of those: bands at 6 k-points) on 32 vCPUs (AMD EPYC), summing to 22 min.", "BoltzTraP2, band interpolation and Boltzmann transport (12 atoms, 12 bands, 373 irreducible k-points): 19 s on 4 vCPUs (AMD EPYC).", "BoltzTraP2, band interpolation and search for valleys (12 atoms, 12 bands, 373 irreducible k-points): 16 s on 4 vCPUs (AMD EPYC).", "Together these used 17 vCPU-hours and 4 s of an H100."]}}